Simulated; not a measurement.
{"formula": "Cr2CoB2", "space_group": "Cmmm", "property": "optical response and colour of a metal", "method": {"name": "r²SCAN", "program": "dft", "known_error": "In our tests on 21 metals, its reflectance near 633 nm missed the measured one by 4 percentage points in the median, but by 19 to 28 in copper, TiN and AuAl₂, and in an earlier test by 38 in VN."}, "notes": ["The spectrum is that of independent particles, without local fields or spin–orbit coupling. The free electrons' damping isn't calculated, but taken as 0.1 eV. The transitions between bands are smeared by 0.1 eV, and their lifetimes, which would smooth peaks and dips, are left out.", "A reflectance is a flat surface's at normal incidence, and the colour is that of its mirror reflection in daylight. They and ε are means over polarisations. The film is free-standing and has that mean ε, and the sunlight is AM1.5G. The sphere is far smaller than the wavelength, and a value for a range is a mean over photon energy.", "These are the figures of the magnetic order that is given, and can change much with that order. The plasma energy and colour can be far off if the moments are false.", "The lowest plasmon is taken as the first energy at which ε₁ rises through zero with an ε₂ under 2, or under 5 if that zero is sharp. The strongest peak of energy loss can lie far higher. Over 8 eV ε₁ often grazes zero, so the plasmon can be many eV wide, and another zero could have counted. Its energy hasn't been tested against measurement.", "The remaining notes are on the crystal's structure and ground state.", "r²SCAN puts the magnetic metals Cr, Fe and Co too low in energy beside many of their compounds, so one that has been made can seem unstable, most of all where that element is among its competing phases.", "r²SCAN can give a metal moments that are too large, or that the real one lacks, and can choose the wrong order."], "structure": {"cell": {"a": 2.92, "b": 10.54, "c": 2.939}, "sites": [["Cr", "4i", 0, 0.1408, 0], ["Co", "2c", 0.5, 0, 0.5], ["B", "4j", 0, 0.2963, 0.5]], "relaxed_in": "r²SCAN", "starting_structure": "a calculated one from the Open Quantum Materials Database"}, "values": {"unscreened_plasma_energy_of_free_electrons_eV": 3.63, "least_unscreened_plasma_energy_over_polarisations_eV": 2.9, "polarisation_of_plasmon_and_onset": "along c", "lowest_plasmon_eV": 23.74, "interband_onset_eV": null, "reflectance_percent": {"450 nm": 51, "550 nm": 53, "633 nm": 53, "650 nm": 53}, "permittivity_at_633_nm": {"ε1": 6.7, "ε2": 24}, "interband_ε2": {"0.5 eV": 34, "0.75 eV": 35, "1 eV": 36, "1.25 eV": 31, "1.5 eV": 26, "2 eV": 24, "3 eV": 18, "5 eV": 11}, "colour_CIELAB": {"L*": 78, "a*": -1, "b*": 2, "C*": 2}, "sunlight_absorbed_by_an_opaque_piece_percent": 45, "daylight_through_a_10_nm_film_percent": 19, "width_of_hyperbolic_range_eV": 0.0, "absorption_of_a_small_sphere_in_water_um2_per_um3": {"400 to 700 nm": 11, "700 to 1350 nm": 4.4}, "mean_interband_ε2_from_800_to_2500_nm": 33}, "ground_state": {"method": "r²SCAN", "program": "dft", "energy_above_hull_meV_per_atom": 39, "magnetic_order": "ferromagnetic"}, "notes_on_the_results": {"notes": ["The free electrons' plasma energy is 3.63 eV (3.7 along a, 2.9 along b and 4.2 along c). The plasmon is given for light polarised along c, where the crystal conducts best. That polarisation's ε₁ first rises through zero at 0.73 eV, but with an ε₂ of 37 that is too damped to count as a plasmon. The lowest zero that is sharp, or has little loss, is the plasmon at 23.74 eV.", "For light polarised along c, the ε₂ of the transitions between bands is already over 1 at 0.3 eV, the lowest energy that is looked at, so no onset is given. A clear window, in which it stays under 1 just above the plasmon, is looked for only where the plasmon lies under 5 eV.", "At 633 nm, depending on the polarisation, it reflects 53% along a, 56% along b and 51% along c, a contrast of 5 points.", "The absorption of a small sphere of it in water has no strong, clear peak between 0.5 and 5 eV, but rises to 51 μm² per μm³ by 5 eV. The sphere's plasmon needs ε₁ near −3.5 and a small ε₂.", "From 5.85 eV to 7.28 eV, ε₁ is negative for one polarisation and positive for another, and that is the widest of several such stretches. But to count as hyperbolic it has to be larger in size than ε₂ in both, and no such range is 0.05 eV wide. Within that stretch it comes nearest at 6.04 eV, where ε is −0.59 + 6.2i along a, −2.7 + 6.3i along b and 0.65 + 7.3i along c."]}, "run_times": {"this_property": ["r²SCAN single point with independent-particle optics (5 atoms, 1,944 k-points, 61 bands, k·p interpolation between the k-points, spin-polarised): 3.2 min on 4 vCPUs (Intel Xeon)."]}}